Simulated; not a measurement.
{"step": "Ru(chd)(CO)3* + O* → Ru(CO)3* + cyclo[CH(O)CH2CH2CHCHCH]*", "covered_by": "O*, 10 in the cell, or 5.9 a nm²", "abbreviations": {"chd": "1,3-cyclohexadiene, C6H8"}, "face": "Ru(10-15)", "about": "Part of a network of reactions for the thermal atomic layer deposition of Ru on itself. The slab was cut from the crystal at rev-vdW-DF2's lattice (a = 2.711, c = 4.276 Å), and is 7.2 Å thick, with its lowest 50% of atoms held. It has narrow (0001) terraces, between steps of both close-packed sorts. In rev-vdW-DF2's tests of this slab with Cl, CO and an adatom, a finer k-mesh than the energies' moved an energy of adsorption by up to 0.01 eV (0.6%), a wider cell (where the site was the same) by 0.01 eV (0.6%), and more held layers by 0.13 eV (7.0%), where the percentages are of those energies' mean size.", "method": "Plane-wave PAW DFT in our DFT code. rev-vdW-DF2 made the structures and vibrations, from starts that learned potentials proposed, and r²SCAN+rVV10, optB88-vdW and RPBE are single points on those structures. optB88-vdW is close kin to rev-vdW-DF2, so their agreement shows little. RPBE has no dispersion, so it binds large fragments too weakly, to the slab and to each other. A star marks what is adsorbed. Energies are electronic, with no zero-point energy unless they say so. PET-MAD ran with D3 dispersion. The slab is Ru100, with its lowest 50 atoms held, in a cell of 1.69 nm² by 25 Å, with a dipole correction. Its k-mesh is 2×2 shifted for structures and 2×2 shifted for energies, which are extrapolated from a Gaussian smearing of 0.2 eV. Each energy had a search for lower electronic states. rev-vdW-DF2's also tested for a magnet, and the other methods have spin only where it found one. In a bond or a structure the slab's atoms are marked (s) and the layer's (l), and z is from the slab's highest atom under the layer alone. Atoms count as bonded within 1.22 times the sum of their covalent radii plus 0.1 Å, and hollows of different stacking aren't told apart. Wavenumbers are with the slab held still, so by the reduced mass the stretch of a bond to one of its atoms is too low, by up to about half where that atom is much the lighter. The layer is held still too, so the stretch of a heavy atom's bond to one of its light atoms can be several times too low. The layer's copies are spectators, and whatever the equation names is added to them. Every structure has that same count, which stay whole on the slab but are arranged anew, and its energy is taken against the layer alone, as its own search arranged it, which needn't be the lowest way. What is added can squeeze the spectators into the rest of a small cell, which can cost more than on a wide face at this coverage. Only a metal atom that is added, bare or in a complex, may bond to spectators, and not if one of its ligands is their like. Any other bond to one counts as another species, and so as another step. Whether such a layer would form, or last at a process's temperature, isn't tested here. Each reactant and product is at its lowest found, in a cell of its own with the whole layer. But Ru(chd)(CO)3* was sought by landing the free molecule, so a lower form may lie behind a barrier. A path may pass through such a form, and the values still count from the given one.", "the_layer_alone_in_rev-vdW-DF2": {"copies_by_their_bonds": {"O to 3 Ru": 8, "O to 2 Ru": 2}}, "search": "The learned potential PET-MAD began 64 scans, and refined the lowest. Another search began from a low pose of Ru(chd)(CO)3* that DFT had relaxed. DFT tried only the lowest few paths, and a lower one may exist. Moves between sites, of the spectators too, are taken to be faster than the step.", "known_errors": ["Against 15 barriers of small molecules on Ru, Rh, Ir and NiAl, derived from measurements (three are those of functionals that match molecular beams, one of them RPBE), the mean absolute error was 0.41 eV (46% of the mean size) in rev-vdW-DF2, 0.50 (55%) in r²SCAN+rVV10, 0.35 (39%) in optB88-vdW and 0.16 (18%) in RPBE. On average rev-vdW-DF2 put the 7 from the gas 0.56 eV (77%) too low, the 5 splittings on the surface 0.29 eV (31%) too low and the 3 recombinations 0.28 eV (22%) too high. In rev-vdW-DF2, 29 differences between them of over 0.2 eV (0.87 on average) were 58% off, and 86% had the right sign. So rev-vdW-DF2 missed our pass mark (0.2 eV and 25%, with differences under 50% off and 85% right in sign). RPBE met it. Trends between faces are barely tested. No measured case had a halogen, a precursor or a large ligand, or was on Mo or a silicide.", "In all 26 whole reactions that were checked against tabulated enthalpies (of metal halides, carbonyls and RuO₄), all four methods put the way from the gaseous precursor to the film too far uphill, by a mean 1.6 to 1.9 eV a molecule (47% to 57% of the mean size). Their spread doesn't show this error, and how it's shared among the steps is unknown.", "That check is of clean faces. Among spectators only two values were checked, water's binding among O on Ru and CO's barrier to burning among O on Rh (with 0.44 of a layer, against the measured 0.5), and the mean absolute error was 0.18 eV (20% of the mean size) in rev-vdW-DF2, 0.33 (37%) in r²SCAN+rVV10, 0.18 (21%) in optB88-vdW and 0.27 (30%) in RPBE. These are too few for a pass.", "A lower arrangement may exist. A fragment that is no step's reactant has seldom had such a start.", "Of 161 random states and tops on covered faces, a search twice as long from another seed found one lower by over 0.1 eV for 29 (18%), by 1.12 eV at most, and only a higher one for 25. It found one for 1 of the 2 that had none.", "In 14 random cases with no spin in the narrower cells, VASP's r²SCAN+rVV10 gave the saddles' heights over their two ends within 0.008 eV of this program's on average (1.0% of their mean size), and 0.04 eV at worst."], "outcome": "On the lowest proposed path DFT couldn't converge this step's saddle, so the barrier is only an estimate, which may be too high or too low. The top is no stationary point: DFT relaxed it with its reacting coordinates held where PET-MAD's path was highest, and with springs on any other bond within the adsorbate that was about to part. Its distances from the slab were held too, as a first relaxation slid away from that point or was otherwise unsound. ", "in_rev-vdW-DF2": {"apart": {"Ru(chd)(CO)3*": "Ru to 3 Ru; C to 2 Ru (×2); C to 1 Ru; O to 1 Ru (×2)", "O*": "O to 3 Ru"}, "at_the_top": {"bonds_to_the_slab_Å": {"Ru1–Ru(s)": [2.56, 2.64, 2.7, 2.74, 2.76], "C16–Ru(s)": [2.07, 2.13, 2.48], "O17–Ru(s)": [2.23, 2.27], "C18–Ru(s)": [2.17, 2.27, 2.3], "O19–Ru(s)": [2.16], "C20–Ru(s)": [2.01], "O22–Ru(s)": [2.1, 2.16, 2.25]}, "own_bonds_Å": {"C2–C4": 1.39, "C4–C6": 1.48, "C6–C8": 1.53, "C8–C11": 1.53, "C2–C14": 1.39, "C11–C14": 1.49, "Ru1–C16": 2.21, "C16–O17": 1.31, "C18–O19": 1.24, "Ru1–C20": 2.08, "C20–O21": 1.18, "C6–O22": 1.48}, "bader_charge_e": -1.54, "bader_charges_e": {"Ru1": 0.4, "C2": -0.0, "C4": -0.02, "C6": 0.4, "C8": 0.03, "C11": 0.04, "C14": -0.03, "C16": 0.23, "O17": -1.04, "C18": 0.42, "O19": -1.06, "C20": 0.72, "O21": -1.07, "O22": -0.95}, "work_function_eV": {"the_layer_alone": 5.87, "with_it": 5.14}, "moment_of_the_cell_μB": 0.64, "wavenumbers_cm-1": "63i 32 52 69 85 119 127 151 158 179 186 204 214 223 234 266 281 295 307 322 345 363 367 373 389 441 463 475 500 511 566 664 718 760 824 847 904 955 964 973 1008 1057 1104 1116 1129 1161 1205 1225 1277 1294 1327 1371 1402 1418 1433 1454 1474 1802 2861 2879 2892 2984 3028 3081 3100 3107", "to_the_nearest_spectators_Å": ["H10–O(l) 2.41", "H5–O(l) 2.59", "C20–O(l) 2.86"]}}, "notes": ["Ru(chd)(CO)3* is bound differently on the clean face (Ru to 3 Ru; C to 1 Ru (×2); C to 2 Ru (×2); O to 1 Ru (×2)), so the two faces' values are of unlike states.", "Some of the clean face's values are from a cell of another width.", "The clean face's top is no saddle."], "doubts": ["Some of these results are doubtful; see the notes after them."], "notes_on_the_results": {"doubts": ["Ru(chd)(CO)3* has a ligand that touches its Ru only by another atom than the usual C, which is 3.01 Å away.", "In rev-vdW-DF2 1 of 9 starts of Ru(chd)(CO)3* didn't stay as they were. The lowest of those became Ru(chd)(CO)2* + CO*, 0.20 eV above the given state, which may be short-lived.", "In rev-vdW-DF2 1 of 5 starts of Ru(chd)(CO)3* on the clean face didn't stay as they were. The lowest of those became Ru(chd)(CO)2* + CO*, 0.67 eV below the given state, which may be short-lived.", "On PET-MAD 11 of 64 starts of Ru(chd)(CO)3* on the clean face broke up, so it may split as it lands. Its state is only the lowest that stayed whole."]}, "run_times": ["a search for a fragment's layers with the learned potential PET-MAD (140 atoms): 4,876 s on 16 vCPUs (AMD EPYC).", "anneals by molecular dynamics, and relaxations with a learned potential, and not DFT (110 atoms): 48 s on one shared H100.", "relaxations with a learned potential, and not DFT (110 atoms): 1 s on one shared H100.", "rev-vdW-DF2 relaxation of a slab in our DFT code, 5 runs (110 atoms): 116 to 209 s each on 16 vCPUs (AMD EPYC, Intel Xeon).", "rev-vdW-DF2 single point on a slab in our DFT code, with a search for lower electronic states, 4 runs (110 to 132 atoms): 81 to 1,597 s each on 16 vCPUs (AMD EPYC, Intel Xeon).", "a search for a fragment's poses with the learned potential PET-MAD (121 atoms): 1,047 s on 16 vCPUs (AMD EPYC).", "a search for a step's saddles with the learned potential PET-MAD, 3 runs (122 to 132 atoms): 6,113 to 8,662 s each on 16 vCPUs (Intel Xeon).", "a search for a fragment's poses among spectators with the learned potential PET-MAD (131 atoms): 1,625 s on 16 vCPUs (AMD EPYC).", "rev-vdW-DF2 search for a saddle and its ends in our DFT code, with the learned potential PET-MAD choosing the steps, 2 runs (132 atoms): 9,193 to 10,153 s each on 16 vCPUs (AMD EPYC, Intel Xeon).", "r²SCAN+rVV10 single point on a slab in our DFT code, with a search for lower electronic states, 2 runs (110 to 132 atoms): 335 to 10,767 s each on 16 vCPUs (AMD EPYC, Intel Xeon).", "optB88-vdW single point on a slab in our DFT code, with a search for lower electronic states, 2 runs (110 to 132 atoms): 96 to 678 s each on 16 vCPUs (AMD EPYC, Intel Xeon).", "RPBE single point on a slab in our DFT code, with a search for lower electronic states, 2 runs (110 to 132 atoms): 61 to 506 s each on 16 vCPUs (AMD EPYC, Intel Xeon).", "rev-vdW-DF2 relaxation of a held top in our DFT code, with the learned potential PET-MAD choosing the steps, 2 runs (132 atoms): 691 to 1,076 s each on 16 vCPUs (Intel Xeon).", "rev-vdW-DF2 force constants of an adsorbate by finite differences in our DFT code, 4 runs (132 atoms): 2,909 to 5,738 s each on 16 vCPUs (Intel Xeon)."]}